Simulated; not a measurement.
{"material": "amorphous SiO₂/largely crystalline HfO₂ with an oxide layer of 50% Gd and 50% P", "family": "dipole layers between amorphous silica and largely crystalline hafnia", "design": {"dopant": "P", "codopant": "Gd", "share": 50}, "added_cations_1e14_per_cm2": {"Gd": 3.63, "P": 3.63}, "method": "Learned potentials made this structure. NEP89 quenched the two films, and PET-MAD relaxed them, and then, with every mass set to 25 u, melted the middle of the stack at 5000 K, held it at 3200 K for 4.5 ps, cooled it to 1400 K in 9 ps and then to 100 K, and relaxed it. r²SCAN in VASP at 420 eV (PAW, Γ point, dipole correction) then relaxed it for up to 12 steps, towards 0.12 eV/Å. Atoms tagged 0 stayed where the potentials put them, and those tagged 2 moved as one body. A threshold shift is the vacuum step of a blank, which is the same stack with a layer of HfO₂, less this stack's. The learned potential is poor for open 4f shells, so it melted Y in place of Gd, and only the DFT relaxation tells the two apart. There Gd is trivalent, with its 4f electrons held in the core, so their levels are left out of the gap. In trials with P alone, no chain of bonds joined the silica to the hafnia in 3 of 16 cells. The shift of such a cell is that of two separate faces with the oxide between them, and not of a bonded gate stack. Our DFT code has no PAW file of Eu, Gd or Yb with 4f in the core, so VASP calculated these cells. The undoped ones are our DFT code's.", "check_against_measurements": "This method missed its check: for six elements, differences between mean shifts were 0.32 V off, where 0.25 was allowed and predicting no change gives 0.44. That supports a large change's direction, and not its size. The other quantities are unchecked. Measured with Gd alone, in other stacks: about −0.35 V from a cap of unknown dose, though +0.11 V without the gate's silicon overlayer (Caraveo-Frescas et al., Applied Physics Letters, 2012). No measured shift was compared for P.", "limits": "There is no silicon channel, gate metal or fixed charge, and the layer was put at the interface by hand. The potentials have no explicit long-range electrostatics. PET-MAD's energies favour large dipoles more than r²SCAN's do, so it probably exaggerates differences between layers. The slab's free faces can set its gap. The melt's height is fixed by an assumed volume for each oxide, which the added thickness mostly repeats.", "note": "This is one small glass. Its step scatters from glass to glass by 0.6 to 1.2 V, depending on the layer, so only the mean of many is a prediction. A state's shares are of its weight inside VASP's PAW spheres, and another division would give other shares.", "zero_of_the_shifts": "The blank only adds HfO₂ to HfO₂, which should shift nothing, yet its vacuum step lies 0.26 ± 0.05 V from that of the stack with no layer, for an unknown cause. So the zero of these shifts is unsure by about that much, and those from the blank were mostly more negative than the measured ones.", "threshold_shift_of_all_cells_V": {"mean": -0.364, "standard_error": 0.089, "cells": 127, "mean_from_the_stack_with_no_layer": -0.092}, "r2SCAN": {"vacuum_step_hafnia_less_silica_eV": -1.189, "slab_gap_eV": 4.143, "highest_filled_state_shares": {"O": 0.96, "Si": 0.01, "Hf": 0.0, "Gd": 0.03, "P": 0.0}, "lowest_empty_state_shares": {"O": 0.14, "Si": 0.0, "Hf": 0.85, "Gd": 0.01, "P": 0.0}, "threshold_shift_V": -0.633, "largest_force_left_eV_per_angstrom": 0.102, "dopants": {"Gd": {"effective_coordination_number": 4.79, "oxygen_bond_angstrom": 2.264, "share_of_its_oxygens_on_Si": 0.31, "share_of_its_oxygens_on_Hf": 0.31}, "P": {"effective_coordination_number": 3.89, "oxygen_bond_angstrom": 1.534, "share_of_its_oxygens_on_Si": 0.06, "share_of_its_oxygens_on_Hf": 0.56}}, "Si_O_Si_bridges": 46, "oxygens_on_one_Si": 4, "O_O_bonds": 0}, "structure_from_the_learned_potentials": {"cell_angstrom": [10.5, 10.5, 30.0], "elements": "O O Si O O O O O O Si Si Si Si O O Si O Si O O O Si Si O O Si O O Si O O O O Si O Si Si O O Si O O O O O O O O Si O O O Si O O O O Si Si Si Si O Si Si O O O O O Si O O Hf O O Hf O Hf Hf O O O Hf Hf O O Hf O Hf O Hf O O O Hf O Hf O O O O O Hf O O O O O O O O O O O O O O O O Hf O O Hf Hf O O O Hf O O Hf Hf O O O Hf O O Hf Hf O Hf Hf Hf O O O O O O O O O Gd Gd P O P P P O O O Gd O O O Gd", "tags": "110010010100100011101110111010101001111001101001011001010110000100111010212121212121211122222212111112212222111211112111111211222211222212212122111111111111111111111111", "positions_angstrom": [[9.848, 2.242, 12.644], [4.357, 8.765, 9.979], [0.344, 5.976, 6.355], [9.718, 9.804, 5.543], [2.97, 2.136, 8.931], [4.152, 6.838, 8.042], [7.251, 0.693, 5.428], [8.422, 3.9, 14.126], [0.529, 8.757, 7.662], [6.831, 9.903, 11.558], [0.458, 9.596, 9.034], [3.5, 6.407, 6.615], [3.308, 5.54, 11.298], [6.832, 5.11, 6.905], [0.654, 3.058, 8.086], [5.507, 4.121, 6.773], [6.905, 10.225, 9.955], [9.432, 8.582, 11.331], [7.856, 5.473, 9.357], [6.113, 8.684, 8.047], [0.952, 2.407, 10.592], [4.183, 3.107, 9.453], [8.202, 5.704, 10.974], [4.323, 5.068, 6.158], [0.375, 8.377, 12.144], [1.716, 8.047, 11.269], [1.971, 6.454, 11.035], [5.189, 3.599, 8.281], [1.34, 2.03, 9.091], [5.562, 2.706, 5.901], [0.571, 7.317, 17.271], [8.28, 10.356, 7.631], [7.245, 2.9, 12.041], [6.818, 10.139, 8.314], [4.544, 0.043, 5.511], [0.869, 1.955, 12.141], [3.327, 3.505, 13.433], [5.854, 8.686, 12.047], [9.661, 9.408, 9.959], [5.759, 1.071, 6.065], [3.595, 9.379, 7.662], [4.568, 6.546, 11.256], [6.139, 0.65, 12.303], [9.48, 6.137, 7.284], [1.951, 2.891, 12.932], [8.721, 3.647, 7.635], [3.735, 7.748, 5.653], [1.652, 8.9, 9.911], [0.486, 8.895, 6.028], [9.204, 4.503, 11.503], [9.031, 7.103, 10.923], [1.92, 6.02, 6.832], [4.563, 8.34, 8.466], [5.101, 2.334, 10.537], [1.916, 9.595, 5.583], [3.461, 4.369, 10.211], [0.292, 7.362, 5.458], [4.5, 8.132, 11.438], [5.809, 2.198, 11.983], [8.717, 0.44, 6.159], [3.476, 9.358, 6.033], [0.119, 4.393, 5.876], [10.071, 3.192, 6.87], [8.705, 3.403, 12.602], [9.642, 1.796, 6.158], [0.574, 0.648, 8.658], [3.041, 8.539, 12.15], [1.36, 0.463, 12.355], [3.375, 4.999, 12.83], [8.234, 5.179, 7.772], [8.296, 9.436, 12.11], [5.866, 0.78, 7.661], [6.642, 5.827, 23.046], [4.934, 0.353, 18.953], [4.893, 6.941, 22.755], [6.944, 9.854, 16.757], [6.641, 4.454, 24.518], [6.313, 6.966, 19.379], [1.395, 3.164, 24.146], [3.118, 0.058, 20.802], [3.144, 4.455, 24.517], [6.583, 5.639, 20.92], [8.394, 8.414, 24.142], [4.871, 4.274, 20.404], [1.396, 9.669, 22.559], [2.835, 2.622, 17.312], [8.492, 4.424, 20.244], [0.21, 10.057, 15.038], [3.142, 5.827, 23.043], [3.143, 9.704, 24.518], [10.143, 0.581, 23.042], [10.143, 4.457, 24.519], [3.144, 2.014, 24.572], [6.644, 7.264, 24.571], [1.202, 9.55, 20.3], [1.395, 4.418, 22.562], [9.074, 7.27, 17.541], [8.335, 2.932, 18.481], [7.372, 8.358, 18.218], [3.228, 3.621, 15.099], [4.905, 2.848, 18.905], [8.392, 4.419, 22.563], [8.394, 3.163, 24.145], [10.13, 5.521, 20.981], [10.143, 2.015, 24.57], [3.142, 7.263, 24.568], [4.893, 1.692, 22.755], [10.143, 7.266, 24.57], [10.346, 3.196, 20.009], [2.014, 8.087, 19.14], [6.596, 1.292, 17.083], [8.392, 9.668, 22.558], [1.348, 0.6, 18.951], [10.091, 0.398, 20.857], [8.272, 0.352, 18.955], [3.862, 8.771, 14.696], [8.393, 6.943, 22.754], [2.857, 3.011, 20.339], [6.786, 8.361, 20.818], [6.609, 1.73, 19.171], [4.625, 7.94, 19.581], [5.175, 5.397, 18.739], [9.95, 1.52, 18.99], [6.643, 0.578, 23.045], [8.268, 5.906, 18.866], [6.794, 3.21, 20.555], [10.142, 9.707, 24.511], [1.394, 8.414, 24.142], [4.893, 9.665, 22.561], [1.395, 1.695, 22.755], [8.372, 9.5, 20.462], [3.266, 1.554, 19.068], [4.894, 4.416, 22.56], [6.644, 2.014, 24.571], [6.644, 9.705, 24.517], [4.894, 8.411, 24.144], [3.211, 5.485, 20.966], [8.393, 1.694, 22.754], [3.143, 0.578, 23.046], [1.415, 4.543, 20.488], [1.393, 6.944, 22.753], [4.999, 9.564, 20.501], [10.142, 5.829, 23.046], [4.894, 3.163, 24.144], [9.97, 8.528, 19.824], [9.025, 9.292, 16.694], [3.003, 6.671, 17.194], [8.326, 0.595, 15.28], [2.541, 1.213, 15.259], [1.461, 5.611, 18.809], [8.451, 6.505, 15.942], [6.318, 4.246, 15.875], [6.634, 0.437, 20.896], [2.111, 9.96, 14.038], [7.131, 5.768, 14.404], [5.061, 8.312, 15.485], [7.136, 5.84, 12.174], [2.193, 2.558, 15.89], [1.824, 6.941, 18.094], [9.61, 0.029, 15.927], [10.017, 1.104, 16.963], [5.076, 8.923, 16.906], [5.216, 6.757, 15.449], [7.946, 2.84, 16.131], [0.823, 3.097, 15.822], [6.438, 8.894, 14.98], [4.71, 2.73, 13.081], [4.46, 4.952, 16.737]]}, "structure_after_r2SCAN": {"cell_angstrom": [10.5, 10.5, 30.0], "elements": "O O Si O O O O O O Si Si Si Si O O Si O Si O O O Si Si O O Si O O Si O O O O Si O Si Si O O Si O O O O O O O O Si O O O Si O O O O Si Si Si Si O Si Si O O O O O Si O O Hf O O Hf O Hf Hf O O O Hf Hf O O Hf O Hf O Hf O O O Hf O Hf O O O O O Hf O O O O O O O O O O O O O O O O Hf O O Hf Hf O O O Hf O O Hf Hf O O O Hf O O Hf Hf O Hf Hf Hf O O O O O O O O O Gd Gd P O P P P O O O Gd O O O Gd", "tags": "110010010100100011101110111010101001111001101001011001010110000100111010212121212121211122222212111112212222111211112111111211222211222212212122111111111111111111111111", "positions_angstrom": [[9.847, 2.185, 12.561], [4.361, 8.75, 9.978], [0.344, 5.976, 6.355], [9.718, 9.804, 5.543], [2.983, 2.106, 8.872], [4.152, 6.838, 8.042], [7.251, 0.693, 5.428], [8.461, 3.87, 14.032], [0.529, 8.757, 7.662], [6.836, 9.87, 11.554], [0.458, 9.596, 9.034], [3.5, 6.407, 6.615], [3.297, 5.494, 11.269], [6.832, 5.11, 6.905], [0.654, 3.058, 8.086], [5.507, 4.121, 6.773], [6.912, 10.219, 9.955], [9.444, 8.568, 11.331], [7.851, 5.484, 9.336], [6.113, 8.684, 8.047], [0.987, 2.423, 10.556], [4.187, 3.062, 9.429], [8.216, 5.692, 10.94], [4.323, 5.068, 6.158], [0.39, 8.342, 12.133], [1.713, 7.999, 11.232], [1.961, 6.405, 11.0], [5.189, 3.599, 8.281], [1.357, 2.022, 9.062], [5.562, 2.706, 5.901], [0.61, 7.249, 17.158], [8.28, 10.356, 7.631], [7.251, 2.848, 11.974], [6.818, 10.139, 8.314], [4.544, 0.043, 5.511], [0.875, 1.905, 12.076], [3.313, 3.452, 13.38], [5.869, 8.636, 12.019], [9.667, 9.402, 9.963], [5.759, 1.071, 6.065], [3.595, 9.379, 7.662], [4.561, 6.496, 11.214], [6.132, 0.609, 12.31], [9.48, 6.137, 7.284], [1.948, 2.822, 12.889], [8.721, 3.647, 7.635], [3.735, 7.748, 5.653], [1.649, 8.868, 9.89], [0.486, 8.895, 6.028], [9.211, 4.466, 11.422], [9.048, 7.089, 10.916], [1.92, 6.02, 6.832], [4.563, 8.34, 8.466], [5.097, 2.261, 10.498], [1.916, 9.595, 5.583], [3.459, 4.305, 10.207], [0.292, 7.362, 5.458], [4.512, 8.081, 11.417], [5.811, 2.151, 11.941], [8.717, 0.44, 6.159], [3.476, 9.358, 6.033], [0.119, 4.393, 5.876], [10.071, 3.192, 6.87], [8.715, 3.359, 12.513], [9.642, 1.796, 6.158], [0.574, 0.648, 8.658], [3.043, 8.474, 12.11], [1.379, 0.409, 12.243], [3.345, 4.959, 12.807], [8.234, 5.179, 7.772], [8.304, 9.416, 12.111], [5.866, 0.78, 7.661], [6.608, 5.661, 22.852], [4.897, 0.262, 18.808], [4.859, 6.774, 22.56], [7.0, 9.791, 16.676], [6.606, 4.288, 24.324], [6.322, 6.848, 19.247], [1.36, 2.997, 23.952], [3.08, -0.088, 20.628], [3.11, 4.288, 24.322], [6.554, 5.497, 20.759], [8.359, 8.247, 23.947], [4.838, 4.154, 20.234], [1.361, 9.502, 22.365], [2.7, 2.537, 17.241], [8.463, 4.284, 20.076], [0.184, 9.934, 14.89], [3.108, 5.661, 22.849], [3.108, 9.538, 24.324], [10.109, 0.414, 22.848], [10.109, 4.29, 24.324], [3.109, 1.847, 24.378], [6.609, 7.097, 24.376], [1.17, 9.421, 20.137], [1.36, 4.252, 22.368], [9.134, 7.214, 17.525], [8.32, 2.825, 18.373], [7.409, 8.291, 18.17], [3.187, 3.517, 15.042], [4.848, 2.741, 18.737], [8.357, 4.252, 22.369], [8.359, 2.997, 23.951], [10.105, 5.366, 20.798], [10.109, 1.849, 24.376], [3.108, 7.097, 24.374], [4.859, 1.526, 22.561], [10.109, 7.1, 24.375], [10.346, 3.053, 19.827], [2.009, 7.942, 19.068], [6.579, 1.215, 16.936], [8.357, 9.502, 22.364], [1.316, 0.463, 18.813], [10.027, 0.238, 20.67], [8.215, 0.245, 18.746], [3.977, 8.719, 14.563], [8.358, 6.776, 22.56], [2.819, 2.873, 20.192], [6.743, 8.221, 20.694], [6.557, 1.628, 19.007], [4.637, 7.831, 19.366], [5.185, 5.291, 18.607], [9.925, 1.378, 18.845], [6.608, 0.411, 22.851], [8.259, 5.807, 18.76], [6.745, 3.087, 20.378], [10.108, 9.54, 24.317], [1.36, 8.247, 23.948], [4.858, 9.499, 22.366], [1.36, 1.529, 22.561], [8.302, 9.364, 20.248], [3.216, 1.433, 18.928], [4.86, 4.25, 22.366], [6.61, 1.847, 24.377], [6.609, 9.538, 24.322], [4.859, 8.245, 23.95], [3.177, 5.345, 20.786], [8.358, 1.528, 22.56], [3.108, 0.411, 22.852], [1.385, 4.396, 20.31], [1.358, 6.777, 22.559], [4.964, 9.434, 20.315], [10.108, 5.662, 22.852], [4.86, 2.996, 23.95], [9.924, 8.418, 19.583], [9.062, 9.183, 16.601], [3.03, 6.61, 17.091], [8.325, 0.464, 15.188], [2.451, 1.143, 15.195], [1.469, 5.484, 18.642], [8.541, 6.428, 15.93], [6.354, 4.185, 15.768], [6.616, 0.291, 20.704], [2.129, 9.874, 13.945], [7.191, 5.778, 14.366], [5.136, 8.241, 15.386], [7.137, 5.807, 12.118], [2.104, 2.491, 15.805], [1.842, 6.834, 17.978], [9.619, -0.097, 15.808], [10.04, 0.986, 16.827], [5.137, 8.897, 16.784], [5.234, 6.689, 15.409], [7.998, 2.768, 16.007], [0.754, 3.062, 15.696], [6.548, 8.735, 14.905], [4.71, 2.704, 13.026], [4.45, 4.837, 16.615]]}, "run_times": ["melt and quench of 2 cells with the learned potential PET-MAD, 64 runs (168 atoms): 2,026 to 5,715 s each on 4 vCPUs (AMD EPYC, Intel Xeon).", "r²SCAN relaxation in VASP, 127 runs (168 atoms): 1,042 to 12,945 s each on 16 vCPUs (AMD EPYC, Intel Xeon).", "HSE06 single point in VASP, 4 runs (168 atoms): 2,112 to 3,821 s each on 16 vCPUs (AMD EPYC)."]}